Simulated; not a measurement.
{"material": "amorphous Si₇₄Li₂₀Ca₆ oxide", "nominal_atomic_percent": {"Ca": 2.27, "Li": 7.58, "O": 62.12, "Si": 28.03}, "how_its_cells_were_made": "The learned potential PET-MAD-S 1.6 cooled 6 melts of about 100 atoms (starting temperature 4100 to 4500 K) at 110 to 120 K/ps, with its pressure corrected to DFT's, to 45% of their starting temperature, and then to 300 K in a few ps. VASP, in r²SCAN+rVV10 without spin, then relaxed each glass's atoms and volume at 0 K. Springs kept the hot anions from pairing. So fast a quench leaves more disorder than a real glass has, and the composition may really crystallise or unmix.", "cells": 6, "density": {"method": "The volume that VASP's r²SCAN+rVV10 gave after the learned potential's quench.", "known_error": "It was 4% from the measured density (root mean square) in 45 oxide glasses and dense films.", "g_per_cm3": 2.31}, "thermal_conductivity": {"method": "Calculated by the harmonic theory of Allen and Feldman, in r²SCAN+rVV10 without spin, by our plane-wave PAW DFT code. That relaxed each cell's atoms again at its volume, to 0.003 eV/Å, and found its force constants by perturbation theory, at 500 eV and Γ. They were interpolated to 4×4×4 wavevectors, with the long-ranged forces of the Born charges. A mode's diffusivity sums its couplings to the others by the heat flux, and we gave that sum's delta function a Gaussian's standard deviation of 1.4 to 1.5 meV, which is four spacings of the lower half of the modes. The modes have Bose–Einstein statistics, and the structure is frozen at every temperature. Anharmonicity, the long free paths of sound waves, any electrons' heat and a film's interfaces are left out.", "known_error": "It usually reads low, and it failed its check on films. For about 55 bulk oxide glasses at room temperature, it gave a median 0.8 of the measured value, and 0.65 to 1.1 for eight in ten. About a quarter of those were measured as diffusivities, which we multiplied by our own heat capacities. For 19 oxide and nitride films the median was 0.8 too, but that range was 0.5 to 1.6, and it predicted the changes between one laboratory's films no better than assuming none. In–Zn and In–Ga–Zn oxides read 0.45 to 0.75, and no oxide of Hf or Zr could be checked. Other temperatures are nearly unchecked, and the cold values can be much lower still, as Si₃N₄'s was at 100 K.", "numerical_tests": "In tests on three to fourteen oxide cells each, other k-points, a higher cutoff or HSE06 moved the value at 300 K by under 2%. Twice the atoms moved Al₂O₃'s by 2%, and SiO₂'s by −1 ± 8%. VASP's force constants, with our own sum, agreed within 3% in two cells.", "cautions": ["Some of these results are doubtful; see the notes after them."], "at_300_k_w_per_m_k": 0.927, "its_standard_error_over_the_cells": 0.03, "by_cell_at_300_k_w_per_m_k": {"1": 0.969, "2": 0.932, "3": 0.794, "4": 0.945, "5": 1.02, "6": 0.899}, "thermal_diffusivity_at_300_k_mm2_per_s": 0.5, "by_temperature_w_per_m_k": {"100 K": 0.468, "150 K": 0.646, "200 K": 0.771, "250 K": 0.86, "300 K": 0.927, "400 K": 1.02, "500 K": 1.08, "600 K": 1.11}, "notes_on_the_results": {"cautions": ["In cells 5 and 6, some interpolated modes away from Γ are imaginary, and are left out."]}}, "minimum_thermal_conductivity": {"method": "Cahill and Pohl's formula, for comparison, with the speeds of sound from Voigt's averages of VASP's r²SCAN+rVV10 elastic constants. For those a learned potential proposed how the ions follow a strain.", "known_error": "For about 75 oxides and nitrides, the value at 300 K was a median 1.0 times the measured one, and 0.7 to 1.6 for eight in ten. Such cells' Young's moduli average about a fifth under the measured ones, so the speeds are probably a tenth low.", "longitudinal_and_transverse_speeds_km_per_s": [5.56, 3.32], "at_300_k_w_per_m_k": 1.0, "at_high_temperature_w_per_m_k": 1.2}, "thermodynamics": {"method": "Our harmonic sums over the same r²SCAN+rVV10 modes of our DFT code, at constant volume.", "known_error": "They weren't checked against measurements. They leave out anharmonicity, expansion, the glass transition and the configurational entropy.", "heat_capacity_j_per_g_k": {"100 K": 0.293, "150 K": 0.459, "200 K": 0.596, "250 K": 0.709, "300 K": 0.802, "400 K": 0.942, "500 K": 1.04, "600 K": 1.1}, "vibrational_entropy_at_300_k_j_per_k_and_mole_of_atoms": 15.0, "zero_point_energy_mev_per_atom": 98.3}, "vibrations": {"method": "Our sums over the same harmonic r²SCAN+rVV10 modes and Allen–Feldman diffusivities of our DFT code, with the cells pooled. A participation ratio is 1 where all atoms share a mode's energy equally.", "known_error": "They weren't checked against measurements. In four cells of various glasses, VASP's wavenumbers agreed within about 5 cm⁻¹ (root mean square). So small a cell describes the lowest band poorly, and overstates a localised mode's participation ratio.", "columns": ["per cent of the modes", "their mean diffusivity in mm²/s", "per cent of the conductivity at 300 K", "their mean participation ratio at Γ", "per cent of the infrared intensity at Γ, by the Born charges of every cell"], "by_wavenumber_per_cm": {"0 to 100": [6.5, 0.933, 19.5, 0.45, 0.3], "100 to 200": [12.2, 0.72, 27.1, 0.45, 1.2], "200 to 300": [12.8, 0.526, 19.3, 0.44, 2.4], "300 to 400": [13.6, 0.427, 14.9, 0.46, 4.9], "400 to 500": [12.7, 0.339, 9.6, 0.45, 12.9], "500 to 600": [6.0, 0.251, 2.8, 0.34, 3.2], "600 to 700": [5.2, 0.281, 2.2, 0.32, 3.0], "700 to 800": [6.0, 0.278, 2.0, 0.28, 4.5], "800 to 900": [4.8, 0.131, 0.6, 0.19, 5.4], "900 to 1000": [4.2, 0.082, 0.2, 0.09, 16.8], "1000 to 1100": [8.3, 0.181, 0.8, 0.19, 30.9], "1100 to 1200": [6.4, 0.28, 0.7, 0.2, 12.1], "1200 to 1300": [1.5, 0.226, 0.1, 0.07, 2.4]}}, "dielectric_response": {"method": "Perturbation theory in r²SCAN+rVV10 by our DFT code, on a shifted 2×2×2 mesh, with the ions' part from the harmonic modes at Γ. One soft mode can dominate that part in a cell, so these are medians over every cell.", "known_error": "These weren't themselves checked against measurements. In 356 oxide cells both constants were a median 2% above those of a method in VASP, whose static constant erred by about 25% against measured oxides. That one was 1.6 to 1.8 times too high for five of nine films with much La or Zr, and only 0.4 to 0.6 of the four highest measured constants, those of Nb₂O₅, SrTa₂O₆, LaLuO₃ and a bismuth borate.", "electronic_dielectric_constant": 2.27, "static_dielectric_constant": 5.28, "mean_born_charges_e": {"Ca": 2.3, "Li": 1.04, "O": -1.63, "Si": 3.14}}, "run_times": ["r²SCAN+rVV10 relaxation, perturbation theory with a field and Allen–Feldman sums in our DFT code, 6 runs (99 to 100 atoms): 374 to 510 s each on 16 vCPUs (AMD EPYC)."]}